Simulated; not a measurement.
{"formula": "Sr2MgAg2", "space_group": "C2/m", "property": "relaxed structure and formation energy", "method": {"name": "r²SCAN", "program": "dft", "known_error": "On alloys and other crystals with few anions or none in our tests, it missed measured formation enthalpies by 0.05 eV per atom and volumes by 1.5% on average. Its competing phases and elements may have used any of our builds. Put on one zero, their energies agreed within 0.13 meV per atom in nine of ten, but about one magnetic run in fifty ended in another state."}, "notes": ["A learned potential took the relaxation's first steps, and DFT finished it. No distortion of lower symmetry was looked for, except any that an order of spins or orbitals brings, so the crystal may be unstable against one.", "The hull is built from a list of measured and predicted phases of these elements, in the same method. Most of those were relaxed by a learned potential and then loosely by DFT, which in a few left the potential's cell as it was.", "In our tests the cohesive energies of 22 transition metals missed by 0.4 eV per atom on average, and a compound carries its elements' errors in proportion.", "The states at the Fermi level are averaged over about 0.1 eV.", "A label such as Sr1 counts that element's sites, in the structure's order.", "The formation energy is relative to fcc Sr (ferromagnetic in r²SCAN, unlike the real metal; the moments lower that metal by about 8 meV per Sr atom), hcp Mg and fcc Ag.", "Our list of phases has no other structure of this formula, so none was compared."], "structure": {"cell": {"a": 12.765, "b": 4.606, "c": 11.632, "beta": 119.09}, "sites": [["Sr", "4i", 0.0085, 0, 0.1764], ["Sr", "4i", 0.1841, 0, 0.6109], ["Mg", "4i", 0.2752, 0, 0.1194], ["Ag", "4i", 0.3708, 0, 0.9404], ["Ag", "4i", 0.4956, 0, 0.6197]], "relaxed_in": "r²SCAN", "before_relaxation": {"source": "a calculated one from the Alexandria database", "space_group": "C2/m", "cell": {"a": 12.403, "b": 4.747, "c": 11.651, "beta": 118.68}, "sites": [["Sr", "4i", 0.0054, 0, 0.1741], ["Sr", "4i", 0.186, 0, 0.6089], ["Mg", "4i", 0.2769, 0, 0.1255], ["Ag", "4i", 0.3658, 0, 0.9373], ["Ag", "4i", 0.4899, 0, 0.6192]]}}, "values": {"formation_energy_eV_per_atom": -0.242, "energy_above_hull_meV_per_atom": 14, "cohesive_energy_eV_per_atom": 2.45, "band_gap_eV": 0.0, "states_at_fermi_level_per_eV_per_atom": 0.52, "unenhanced_sommerfeld_coefficient_mJ_per_K2_per_mol_of_atoms": 1.22, "density_g_per_cm3": 4.62, "volume_Å3_per_atom": 29.88, "magnetic_order": "none", "dimensions_of_bonding": 3, "is_polar": false, "nearest_neighbours_Å": {"Mg–Ag": 2.83, "Ag–Ag": 2.84, "Sr–Ag": 3.32}, "neighbours": {"Sr1": "6 Ag (2 at 3.32, 2 at 3.35 and 2 at 3.40 Å), 4 Mg (2 at 3.56, 1 at 3.58 and 1 at 3.77 Å) and 4 Sr (1 at 4.00, 2 at 4.17 and 1 at 4.25 Å)", "Sr2": "6 Ag (5 at 3.37 to 3.43 and 1 at 3.93 Å), 2 Mg at 3.72 Å and 7 Sr at 4.12 to 4.42 Å", "Mg": "4 Ag (2 at 2.83, 1 at 2.88 and 1 at 3.02 Å), 2 Mg at 3.42 Å and 6 Sr at 3.56 to 3.77 Å", "Ag1": "3 Mg (2 at 2.83 and 1 at 2.88 Å), 1 Ag at 2.89 Å and 5 Sr (2 at 3.35, 1 at 3.39 and 2 at 3.40 Å)", "Ag2": "1 Ag at 2.84 Å, 1 Mg at 3.02 Å and 7 Sr (6 at 3.32 to 3.43 and 1 at 3.93 Å)"}, "lowest_mixture_of_other_formulas": [{"formula": "SrMgAg", "space_group": "Pnma", "share_of_atoms": 0.6, "formation_energy_eV_per_atom": -0.234, "structure_is_from": "OQMD"}, {"formula": "SrAg", "space_group": "Pnma", "share_of_atoms": 0.4, "formation_energy_eV_per_atom": -0.289, "structure_is_from": "the Materials Project"}], "energy_above_that_mixture_meV_per_atom": 14}, "notes_on_the_results": {"notes": ["The relaxed crystal is itself among the listed phases, one from Alexandria.", "No lower state came from starting with parallel or opposed spins."]}, "run_times": {"relaxation_and_ground_state": ["The learned potential PET-MAD, first guess at the structure, which DFT may not use (10 atoms): 17 s on 4 vCPUs (AMD EPYC).", "r²SCAN single point, 3 runs (10 atoms): from 14 s (120 k-points, light settings) to 22 s (30 k-points, spin-polarised) on 4 vCPUs, summing to 50 s.", "r²SCAN single point, 9 runs: from 9 s (10 atoms, 120 k-points, spin-polarised, light settings) to 45 s (20 atoms, 72 k-points, spin-polarised, light settings) on 16 vCPUs (AMD EPYC), summing to 3.0 min.", "r²SCAN relaxation (10 atoms, 144 k-points, 5 steps): 13 s on 16 vCPUs (AMD EPYC).", "r²SCAN single point with band energies (10 atoms, 160 k-points, bands at 241 k-points): 15 s on 16 vCPUs (AMD EPYC).", "Together these used 60 vCPU-minutes."]}}